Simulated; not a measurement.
{"formula": "La3Ag3In", "space_group": "C2/m", "property": "orbital make-up of the electronic states", "method": {"name": "r²SCAN, with Löwdin's projections of the states", "program": "our DFT code", "known_error": "In our tests on 61 crystals, our DFT code and VASP agreed within 0.05 eV on a centre and 1 point on a share nine times in ten, but another choice of orbitals often changes a share by 10 to 60% of itself, and typically moves a centre by 0.1 eV, or by 0.3 for an early metal's d and 0.7 for a metal's p."}, "notes": ["Our DFT code projects the states on free atoms' orbitals, made orthogonal by Löwdin's method, and our own script averages over energy, so counts and shares are approximate.", "A shell's centre is the mean energy of the middle 80% of its filled states, over all its element's atoms, and its marks are the means around their 10% and 90% points. Its count includes its share of the bonds, so a formally empty shell has one too.", "Energies are from the Fermi level, and states are counted down to −12 eV, or −17 for La 5d, In 5s and In 5p. A shell may have gaps between its marks, so its centre is a mean and needn't be a level. Weight in a distant band can pull a mark far out, and the centre too.", "Densities of states are of both spins, and are converged to about 5%, except beside narrow peaks and in dips. Those at the Fermi level are averaged over about 0.1 eV, so beside a steep edge they take in its tail.", "The rest of the states lies in shells that aren't named, such as most elements' outer s, or in no orbital, as between the atoms. Most metals' empty p shells aren't projected on, so their neighbours' counts and shares take in part of that weight.", "The d shell of La is wide enough to take in part of the neighbours' states, so its weight in the filled states and at the Fermi level can be too high.", "The f shell of La is empty in the free atom, so its count is mixed in from other states, and its weight in the filled states and at the Fermi level depends much on the projection.", "These states are calculated without spin–orbit coupling, which would split In 5p."], "caution": "The crystal's structure or ground state is in some doubt; see the notes after the results.", "values": {"filled_shells": {"La 5d": {"electrons_per_atom": 2.2, "centre_eV": -1.56, "lower_mark_eV": -5.0, "upper_mark_eV": -0.2}, "La 4f": {"electrons_per_atom": 0.1, "centre_eV": -1.33, "lower_mark_eV": -5.1, "upper_mark_eV": -0.1}, "Ag 4d": {"electrons_per_atom": 9.7, "centre_eV": -5.13, "lower_mark_eV": -5.6, "upper_mark_eV": -4.5}, "In 5s": {"electrons_per_atom": 1.3, "centre_eV": -5.63, "lower_mark_eV": -7.1, "upper_mark_eV": -2.0}, "In 5p": {"electrons_per_atom": 2.4, "centre_eV": -1.84, "lower_mark_eV": -4.9, "upper_mark_eV": -0.2}}, "states_at_the_fermi_level_per_eV_per_atom": 1.0, "mean_states_per_eV_per_atom_in_ranges_from_the_fermi_level": {"−1.5 to 0 eV": 0.67, "−0.3 to 0 eV": 0.91, "0 to 0.3 eV": 1.05, "0 to 1.5 eV": 1.15}, "shares_at_the_fermi_level_percent": {"La 5d": 60, "In 5p": 16, "La 4f": 6, "Ag 4d": 3, "In 5s": 1, "the rest": 14}, "states_at_the_fermi_level_per_eV_per_atom_of_its_element": {"La 5d": 1.41, "La 4f": 0.14, "Ag 4d": 0.062, "In 5s": 0.049, "In 5p": 1.11}}, "structure": {"cell": {"a": 11.545, "b": 4.598, "c": 15.62, "beta": 108.25}, "sites": [["La", "4i", 0.0341, 0, 0.3864], ["La", "4i", 0.1054, 0, 0.9207], ["La", "4i", 0.246, 0, 0.2288], ["Ag", "4i", 0.3724, 0, 0.4588], ["Ag", "4i", 0.3914, 0, 0.9245], ["Ag", "4i", 0.4674, 0, 0.7685], ["In", "4i", 0.2555, 0, 0.6057]], "relaxed_in": "r²SCAN", "starting_structure": "a calculated one from the Alexandria database"}, "ground_state": {"method": "r²SCAN", "program": "our DFT code", "energy_above_hull_meV_per_atom": 75, "magnetic_order": "ferromagnetic"}, "notes_on_the_results": {"notes": ["Within 1.5 eV of the Fermi level the density of states, per eV and atom and averaged over about 0.1 eV, is highest (3.25) at the upper end of that range. Within 1.5 eV of the Fermi level it is lowest (0.29) at the lower end of that range.", "The remaining notes are on the crystal's structure and ground state.", "DFT often gives a metal weak moments that the real one lacks, so this one's may not be real."]}, "run_times": {"this_property": ["Our DFT code, r²SCAN single point with density of states (14 atoms, 9×9×9 k-mesh, 16×16×16 k-mesh for the density of states, spin-polarised): 7.2 min on 16 vCPUs (AMD EPYC)."]}}